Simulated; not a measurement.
{"step": "Si–F + H₂O → Si–OH + HF", "site": "a dangling bond on Si, backed by two O and one Si", "place": "1.4 Å into the amorphous SiO₂ from interface 1, strained Si₀.₇₅Ge₀.₂₅(110) under SiO₂", "stack": "SiO₂ on strained Si₀.₇₅Ge₀.₂₅(110)", "series": ["water at one passivated site (at H123, a dangling bond on Si, backed by two O and one Si) in a stack of SiO₂ on strained Si₀.₇₅Ge₀.₂₅(110), by the passivant", "the step X–F + H₂O → X–OH + HF (X is the site's own atom), at the dangling bonds in a stack of SiO₂ on strained Si₀.₇₅Ge₀.₂₅(110)", "X–F + H₂O → X–OH + HF (X is the site's own atom), at the dangling bond that H123 leaves in a stack of SiO₂ on Si(110), and in stacks of the same bonding, by the channel's share of Ge"], "model": "The clean cell has 231 atoms and is 10.9 × 11.5 Å in the plane. It repeats 19 Å of Si₀.₇₅Ge₀.₂₅ and 12 Å of amorphous SiO₂, with no vacuum. In the plane the Si₀.₇₅Ge₀.₂₅ has r²SCAN's lattice constant of Si (a = 5.444 Å). The alloy has its share of Ge in each plane, at random, but its atoms that bond to the film's anions are all Si, and so are those that bear H. Its band edges are those of a 16-atom cell, which in r²SCAN lay within 0.06 eV (about 10% of the gap) of the mean of six random 64-atom ones. The film is one small, fully bonded network of about 2.3 g/cm³, which stands in for the glass. The channel's atoms with one, two and three bonds to O number 10, 1 and 0 at interface 1, and 10, 0 and 0 at interface 2. The cell has the bonds of a model of SiO₂ on Si(110). That is one of 48 networks that were annealed by switching bonds under a model of springs, with six H atoms on chosen sorts of site. The learned potential PET-MAD relaxed the lowest, and r²SCAN chose among eight for a low energy, a clean gap, a small field in the channel and a usual density. The cell was aged until 47 anneals and pushes with PET-MAD proposed nothing that r²SCAN put 0.01 eV lower. r²SCAN then relaxed its atoms and its period. A real interface has many local structures, and this is only one.", "method": "Plane-wave PAW DFT in our DFT code, with waves that fade out about a cutoff of 510 eV and end at 561, the one k-point (¼, ¼, ¼) and 0.01 eV of Gaussian smearing. A model of springs sketched routes for this step, with its possible partners and the sides from which they meet. A learned potential followed those, and proposed 4 routes. The meta-GGA r²SCAN took a single point at each one's top, and relaxed the ends of each, with all atoms free in a fixed lattice. It ran a climbing-image nudged elastic band of five inner images on 2 of them, and the one with about the lowest top is given, with a preference for the named bonds and for low ends. The screened hybrid HSE06 then relaxed that route's ends and band again. The values in the double range-separated hybrid HISS are single points on HSE06's structures. The values in r²SCAN+rVV10 and the GGA RPBE are single points on r²SCAN's structures. The periodic images of each stage's fitted dipole are removed by this study's own model of layered dielectrics. Every functional's start, top and end were solved with a search for lower electronic states. This is one step at one site of one model, and another mechanism can be lower. The energies have no vibrations, tunnelling or temperature.", "known_errors": "Against 10 measured activation energies of H₂'s reaction with dangling bonds and of the H's loss, with zero-point terms, HSE06 was 0.35 eV off on average (16% of their size). That missed our marks, but beat predicting no change between like cases. The others' mean misses were: HISS 0.36 eV (17%), r²SCAN 0.39 eV (18%). At the Si and Ge of a channel, its barriers counted from H₂ in the gas were on average 0.33 eV too low (21%), and its energies to free an H atom 0.48 eV too high (18%). Some of the measured barriers count from H₂ dissolved in the oxide, which could move that first error by 0.1 eV (6%) either way. Those are all in Si, SiGe, SiC or SiO₂, and no other material's, passivant's or step's energy was checked. In 162 cases drawn at random, a wider search from another seed found a top over 0.1 eV lower in r²SCAN for 11, by up to 1.05 eV (65% of its barrier). In 124 cases, VASP's r²SCAN barrier on the same structures differed by 0.01 eV on average (0.9%). A site alone was relaxed once from the clean stack's structure, with no search for lower forms. ", "notes": ["In HSE06 and r²SCAN the program warned that an end may lie above its minimum, which would make the barrier from it too low.", "In HSE06 the path dips at least 0.05 eV under its start on that side of the top, so the barrier from that dip is higher.", "In r²SCAN the path passes a well of at least 0.28 eV, so it is more than one step, and only one of its tops was climbed.", "In r²SCAN another route's start, with the reactants placed otherwise, lies 0.97 eV under this one's, so the barrier from there is that much higher."], "conventions": "The reaction energy is the end's less the start's. Each is this route's own local minimum, with the reactants or the products side by side, and their lowest form can lie well under it. Atoms keep their numbers in the clean stack, but for added ones and the site's own H, which follow those, and z runs across the layers. Each near atom is given in one periodic image, so a bond may cross the cell's edge. An IAO charge is an atom's charge in our DFT code's intrinsic atomic orbitals.", "bonds_in_HSE06": {"broken": ["Si122–F232", "O233–H235"], "formed": ["Si122–O233", "F232–H235"]}, "barrier_eV": {"HSE06": 0.49, "HISS": 0.53, "r²SCAN": 0.54, "r²SCAN+rVV10": 0.55, "RPBE": 0.48}, "reverse_barrier_eV": {"HSE06": 0.98, "HISS": 1.05, "r²SCAN": 0.95, "r²SCAN+rVV10": 0.93, "RPBE": 0.93}, "reaction_energy_eV": {"HSE06": -0.48, "HISS": -0.51, "r²SCAN": -0.41, "r²SCAN+rVV10": -0.38, "RPBE": -0.44}, "eV over the neutral passivated site alone and H₂O in the gas": {"start": {"HSE06": 0.79, "HISS": 0.77, "r²SCAN": 0.55, "r²SCAN+rVV10": 0.33, "RPBE": 1.24}, "top": {"HSE06": 1.28, "HISS": 1.31, "r²SCAN": 1.09, "r²SCAN+rVV10": 0.88, "RPBE": 1.72}, "end": {"HSE06": 0.31, "HISS": 0.26, "r²SCAN": 0.14, "r²SCAN+rVV10": -0.06, "RPBE": 0.79}}, "agreement_of_the_functionals": {"spread_of_the_barrier": "0.07 eV, or 14% of HSE06's barrier", "all_give_the_reaction_energy_one_sign": true}, "paths": {"HSE06": {"distance_along_it_angstrom": [0.0, 0.61, 2.12, 4.09, 6.13, 7.8, 9.31], "uncorrected_energy_eV": [0.0, 0.01, -0.05, 0.12, 0.28, 0.49, -0.48], "lengths_angstrom": {"Si122–F232": [1.59, 1.61, 1.61, 1.64, 1.66, 2.04, 3.12], "Si122–O233": [2.63, 2.33, 3.14, 1.92, 1.83, 1.75, 1.65], "F232–H235": [2.78, 2.78, 1.73, 2.14, 2.25, 1.29, 0.95], "O233–H235": [0.97, 0.97, 0.96, 0.96, 0.98, 1.09, 1.62]}}, "r²SCAN": {"distance_along_it_angstrom": [0.0, 1.31, 1.92, 3.16, 4.49, 5.45, 6.93], "uncorrected_energy_eV": [0.0, 0.0, 0.12, 0.31, 0.02, 0.53, -0.41], "lengths_angstrom": {"Si122–F232": [1.6, 1.63, 1.64, 1.66, 1.67, 2.04, 3.09], "Si122–O233": [2.65, 2.0, 1.99, 1.91, 1.82, 1.75, 1.66], "F232–H235": [2.75, 2.83, 2.65, 2.22, 2.15, 1.3, 0.96], "O233–H235": [0.97, 0.99, 0.98, 0.98, 0.99, 1.09, 1.62]}}}, "hydrogen's_vibrations_in_r²SCAN": {"moving_atoms_with_all_others_held": ["H235"], "harmonic_modes_per_cm": {"start": [766, 1106, 3516], "top": [549, 1144, 2091], "end": [747, 919, 3231]}, "note": "The top's unstable mode needs atoms that are held here, so it isn't among these, and the top's zero-point term keeps a mode too many.", "zero_point_energy_to_add_eV": {"barrier": {"H": -0.099, "D": -0.07}, "reverse_barrier": {"H": -0.069, "D": -0.049}, "reaction_energy": {"H": -0.03, "D": -0.022}}}, "rates": {"about": "Estimates as (kT/h) exp(−barrier/kT), with any zero-point term above, and with no entropy or tunnelling. They are for atoms that already lie as at that end, so the supply of a reactant isn't in them. A barrier under 0.15 eV has none, nor has a path with no top between its ends, or an end that is held or that lies over a dip. The isotope ratio is from the harmonic partition functions of the modes above. An error of 0.1 eV is a factor of 18 at 125 °C, and of 6 at 400 °C.", "forward at 125 °C": {"log10_per_second": {"HSE06": 8.0, "HISS": 7.5, "r²SCAN": 7.3, "r²SCAN+rVV10": 7.2, "RPBE": 8.1}, "spread_in_decades": 0.9, "rate_over_that_with_D_for_every_moving_H": 2.2}, "forward at 400 °C": {"log10_per_second": {"HSE06": 10.2, "HISS": 9.9, "r²SCAN": 9.8, "r²SCAN+rVV10": 9.8, "RPBE": 10.3}, "spread_in_decades": 0.5, "rate_over_that_with_D_for_every_moving_H": 1.5}, "reverse at 125 °C": {"log10_per_second": {"HSE06": 1.4, "HISS": 0.5, "r²SCAN": 1.8, "r²SCAN+rVV10": 2.0, "RPBE": 2.0}, "spread_in_decades": 1.5, "rate_over_that_with_D_for_every_moving_H": 1.8}, "reverse at 400 °C": {"log10_per_second": {"HSE06": 6.3, "HISS": 5.8, "r²SCAN": 6.6, "r²SCAN+rVV10": 6.7, "RPBE": 6.7}, "spread_in_decades": 0.9, "rate_over_that_with_D_for_every_moving_H": 1.4}}, "electrons_in_HSE06": {"gap of Si₀.₇₅Ge₀.₂₅, eV": 0.9, "start": {"iao_charges": {"F232": -0.54, "O233": -0.74, "H234": 0.38, "H235": 0.37, "Si122": 1.56}}, "top": {"iao_charges": {"F232": -0.57, "O233": -0.7, "H234": 0.39, "H235": 0.42, "Si122": 1.55}}, "end": {"iao_charges": {"F232": -0.48, "O233": -0.81, "H234": 0.4, "H235": 0.45, "Si122": 1.47}}}, "ends_in_HSE06": {"start": [{"atom": "F232", "bonds_angstrom": {"Si122": 1.594}}, {"atom": "O233", "bonds_angstrom": {"H235": 0.965, "H234": 0.965}, "bond_angles_degrees": [108.6]}, {"atom": "H234", "bonds_angstrom": {"O233": 0.965}}, {"atom": "H235", "bonds_angstrom": {"O233": 0.965}}, {"atom": "Si122", "bonds_angstrom": {"F232": 1.594, "O228": 1.618, "O189": 1.618, "Si113": 2.367}, "bond_angles_degrees": [98.7, 103.5, 105.3, 108.0, 114.2, 127.1]}], "end": [{"atom": "F232", "bonds_angstrom": {"H235": 0.95}}, {"atom": "O233", "bonds_angstrom": {"H234": 0.967, "Si122": 1.654}, "bond_angles_degrees": [112.7]}, {"atom": "H234", "bonds_angstrom": {"O233": 0.967}}, {"atom": "H235", "bonds_angstrom": {"F232": 0.95}}, {"atom": "Si122", "bonds_angstrom": {"O228": 1.608, "O189": 1.612, "O233": 1.654, "Si113": 2.308}, "bond_angles_degrees": [104.1, 105.3, 105.3, 113.0, 113.5, 114.5]}]}, "near_atoms_in_HSE06_angstrom": {"start": {"H235": [-1.57, 0.03, -1.98], "O233": [-1.25, -0.8, -1.6], "F232": [0.58, 0.08, -0.21], "H234": [-1.72, -1.53, -2.02], "Si122": [1.35, -0.44, -1.5], "O163": [-1.74, 0.41, 1.54], "H129": [1.16, 1.02, 2.12], "O202": [-0.97, -2.3, 0.86], "Si130": [-2.04, -1.18, 1.36], "O228": [2.52, 0.67, -1.55], "O189": [1.86, -1.93, -1.12], "O193": [-1.59, 1.69, -2.6], "O175": [-3.25, -1.23, 0.27], "O128": [1.56, 1.44, 2.88], "O207": [-3.45, 1.27, -0.87], "Si113": [0.54, -0.49, -3.72], "Si154": [2.81, 2.25, -1.64], "Si155": [-2.69, 2.45, -1.67], "O177": [-2.01, 3.44, -0.6], "Si142": [-4.03, -0.24, -0.76], "O225": [0.19, -1.34, 4.01], "Si118": [-0.65, 1.53, -3.97], "O205": [-1.56, -3.07, -2.9], "Si157": [2.74, -3.15, -1.7], "O160": [3.94, 0.82, 1.86], "O176": [-4.04, -0.79, -2.29], "O166": [-1.8, -4.33, -0.68], "Si117": [-0.53, -2.56, -4.11], "O178": [2.8, -1.52, 3.73], "Si137": [-2.13, -4.43, -2.23]}, "top, those over 0.1 Å from the start": {"H235": [0.0, 0.0, 0.0], "O233": [-0.39, -0.2, -1.0], "F232": [1.15, -0.21, 0.54], "H234": [-0.85, 0.53, -1.5], "Si122": [1.27, -0.5, -1.48], "H129": [1.41, 0.79, 2.0], "O228": [2.2, 0.8, -1.46], "O193": [-1.46, 1.64, -2.5], "O175": [-3.12, -1.25, 0.18], "O128": [1.64, 1.38, 2.73], "Si113": [0.64, -0.5, -3.79], "O205": [-1.45, -2.97, -2.76], "O160": [4.09, 0.88, 1.85]}, "end, those over 0.1 Å from the start": {"H235": [0.51, -0.28, 0.62], "O233": [-0.13, -0.29, -0.87], "F232": [1.07, -0.4, 1.37], "H234": [-0.66, 0.46, -1.18], "Si122": [1.25, -0.5, -1.74], "H129": [1.29, 0.92, 2.36], "O228": [2.19, 0.74, -1.34], "O189": [1.83, -1.91, -1.23], "O193": [-1.46, 1.64, -2.51], "O175": [-3.16, -1.24, 0.19], "O128": [1.63, 1.68, 2.86], "Si113": [0.59, -0.48, -3.95], "Si154": [2.71, 2.25, -1.59], "O205": [-1.44, -2.96, -2.78], "Si137": [-2.09, -4.34, -2.21]}}, "other_routes_in_r²SCAN": ["Its top lies 0.10 eV over the given one's."], "run_times": ["r²SCAN relaxation in our DFT code (231 atoms): 51 s on 16 vCPUs (AMD EPYC).", "r²SCAN single point with a search for lower states in our DFT code, 5 runs (231 to 234 atoms): 155 to 891 s each on 16 vCPUs (AMD EPYC, AMD EPYC 9755, Intel Xeon).", "sketches of the reaction's routes from a model of springs: 4 s on 2 vCPUs (AMD EPYC).", "searches for saddles and their ends with a learned potential, and not DFT (234 atoms): 145 s on one shared H100.", "r²SCAN single point in our DFT code, 4 runs (234 atoms): 41 to 118 s each on 16 vCPUs (AMD EPYC, Intel Xeon).", "r²SCAN relaxation of a reaction's end in our DFT code, 9 runs (231 to 234 atoms): 76 to 248 s each on 16 vCPUs (AMD EPYC, Intel Xeon).", "r²SCAN elastic band in our DFT code, 2 runs (234 atoms): 1,116 to 3,502 s each on 16 vCPUs (AMD EPYC, Intel Xeon).", "HSE06 relaxation in our DFT code (231 atoms): 279 s on 16 vCPUs (AMD EPYC).", "HSE06 single point with a search for lower states in our DFT code (231 atoms): 31 s on one H200.", "HSE06 relaxation of a reaction's end in our DFT code, 3 runs (231 to 234 atoms): 360 to 511 s each on 16 vCPUs (AMD EPYC, AMD EPYC 9755, Intel Xeon).", "HSE06 elastic band in our DFT code (234 atoms): 4,002 s on 32 vCPUs (Intel Xeon).", "HSE06 single point with a search for lower states in our DFT code, 3 runs (234 atoms): 563 to 921 s each on 32 vCPUs (AMD EPYC).", "HSE06 single point with a search for lower states in our DFT code (231 atoms): 34 s on one H100.", "HISS single point with a search for lower states in our DFT code, 3 runs (234 atoms): 579 to 631 s each on 32 vCPUs (AMD EPYC).", "HISS single point with a search for lower states in our DFT code (231 atoms): 48 s on one H200.", "HISS single point with a search for lower states in our DFT code (231 atoms): 50 s on one H100.", "RPBE single point with a search for lower states in our DFT code, 5 runs (231 to 234 atoms): 90 to 175 s each on 16 vCPUs (AMD EPYC, Intel Xeon).", "r²SCAN+rVV10 single point with a search for lower states in our DFT code, 5 runs (231 to 234 atoms): 119 to 403 s each on 16 vCPUs (AMD EPYC, AMD EPYC 9755, Intel Xeon, Intel Xeon 6975P-C).", "r²SCAN displacements of hydrogen in our DFT code, 3 runs (234 atoms): 165 to 478 s each on 16 vCPUs (AMD EPYC, Intel Xeon)."]}